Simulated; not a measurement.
{"formula": "Tl3Pb2BiSe6", "space_group": "C2/m", "property": "orbital make-up of the electronic states", "method": {"name": "r²SCAN+rVV10, with Löwdin's projections of the states", "program": "our DFT code", "known_error": "In our tests on 61 crystals, our DFT code and VASP agreed within 0.05 eV on a centre and 1 point on a share nine times in ten, but another choice of orbitals often changes a share by 10 to 60% of itself, and typically moves a centre by 0.1 eV, or by 0.3 for an early metal's d and 0.7 for a metal's p."}, "notes": ["Our DFT code projects the states on free atoms' orbitals, made orthogonal by Löwdin's method, and our own script averages over energy, so counts and shares are approximate.", "A shell's centre is the mean energy of the middle 80% of its filled states, over all its element's atoms, and its marks are the means around their 10% and 90% points. Its count includes its share of the bonds, so a formally empty shell has one too.", "Energies are from the Fermi level, and states are counted down to −17 eV. A shell may have gaps between its marks, so its centre is a mean and needn't be a level. Weight in a distant band can pull a mark far out, and the centre too.", "Densities of states are of both spins, and are converged to about 5%, except beside narrow peaks and in dips. Those at the Fermi level are averaged over about 0.1 eV, so beside a steep edge they take in its tail.", "The rest of the states lies in shells that aren't named, such as most elements' outer s, or in no orbital, as between the atoms.", "These states are calculated without spin–orbit coupling, which would split Bi 6p, Pb 6p, Se 4p and Tl 6p."], "values": {"filled_shells": {"Tl 6s": {"electrons_per_atom": 1.7, "centre_eV": -4.73, "lower_mark_eV": -6.4, "upper_mark_eV": -0.5}, "Tl 6p": {"electrons_per_atom": 1.2, "centre_eV": null, "lower_mark_eV": null, "upper_mark_eV": -1.1}, "Pb 6s": {"electrons_per_atom": 1.9, "centre_eV": -7.32, "lower_mark_eV": -9.5, "upper_mark_eV": -1.5}, "Pb 6p": {"electrons_per_atom": 1.7, "centre_eV": null, "lower_mark_eV": null, "upper_mark_eV": -1.2}, "Bi 6s": {"electrons_per_atom": 1.9, "centre_eV": -10.46, "lower_mark_eV": -13.7, "upper_mark_eV": -4.3}, "Bi 6p": {"electrons_per_atom": 2.3, "centre_eV": null, "lower_mark_eV": null, "upper_mark_eV": -1.6}, "Se 4p": {"electrons_per_atom": 4.5, "centre_eV": -2.36, "lower_mark_eV": -5.5, "upper_mark_eV": -0.7}}, "states_at_the_fermi_level_per_eV_per_atom": 0.46, "mean_states_per_eV_per_atom_in_ranges_from_the_fermi_level": {"−1.5 to 0 eV": 0.59, "−0.3 to 0 eV": 0.57, "0 to 0.3 eV": 0.42, "0 to 1.5 eV": 0.12}, "shares_at_the_fermi_level_percent": {"Se 4p": 59, "Tl 6s": 21, "Pb 6s": 5, "Pb 6p": 5, "Tl 6p": 4, "Bi 6p": 3, "Bi 6s": 1, "the rest": 3}, "states_at_the_fermi_level_per_eV_per_atom_of_its_element": {"Tl 6s": 0.38, "Tl 6p": 0.069, "Pb 6s": 0.14, "Pb 6p": 0.14, "Bi 6s": 0.049, "Bi 6p": 0.14, "Se 4p": 0.54}}, "structure": {"cell": {"a": 7.443, "b": 12.851, "c": 7.524, "beta": 109.19}, "sites": [["Tl", "2a", 0, 0, 0], ["Tl", "4g", 0, 0.3312, 0], ["Pb", "4h", 0, 0.1658, 0.5], ["Bi", "2d", 0, 0.5, 0.5], ["Se", "4i", 0.2559, 0, 0.7409], ["Se", "8j", 0.2413, 0.337, 0.7364]], "relaxed_in": "r²SCAN+rVV10", "starting_structure": "a calculated one from the Alexandria database"}, "ground_state": {"method": "r²SCAN+rVV10", "program": "our DFT code", "energy_above_hull_meV_per_atom": 36, "magnetic_order": "none"}, "notes_on_the_results": {"notes": ["Part of Tl 6p lies far down, among the s bands, which pull its lower mark down to −13.1 eV, and can pull its centre too, which comes out at −4.80 eV, so neither is given as a value.", "Part of Pb 6p lies far down, among the s bands, which pull its lower mark down to −12.3 eV, and can pull its centre too, which comes out at −3.79 eV, so neither is given as a value.", "Part of Bi 6p lies far down, among the s bands, which pull its lower mark down to −10.4 eV, and can pull its centre too, which comes out at −3.83 eV, so neither is given as a value.", "Within 1.5 eV of the Fermi level the density of states, per eV and atom and averaged over about 0.1 eV, is highest (0.94) at −1.35 eV. Unaveraged, it is under 0.002, as in a gap or a very light band, from about +0.77 to +1.17 eV."]}, "run_times": {"this_property": ["Our DFT code, r²SCAN+rVV10 single point with density of states (12 atoms, 180 k-points, 1,210-point k-mesh for the density of states): 1.8 min on 16 vCPUs (Intel Xeon)."]}}